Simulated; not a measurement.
{"material": "amorphous Al₇₂Si₁₈Ca₁₀ oxide", "nominal_atomic_percent": {"Al": 28.35, "Ca": 3.94, "O": 60.63, "Si": 7.09}, "how_its_cells_were_made": "The learned potential PET-MAD-S 1.6 cooled 6 melts of about 99 atoms (starting temperature 3100 to 3500 K) at 68 to 76 K/ps, with its pressure corrected to DFT's, to 45% of their starting temperature, and then to 300 K in a few ps. VASP, in r²SCAN+rVV10 without spin, then relaxed each glass's atoms and volume at 0 K. Springs kept the hot anions from pairing. So fast a quench leaves more disorder than a real glass has, and the composition may really crystallise or unmix.", "cell": "Number 6 of 6. One cell's values scatter about the glass's.", "atoms_in_the_cell": {"Al": 28, "Ca": 4, "O": 60, "Si": 7}, "structure": {"method": "A learned potential's quench, last relaxed in r²SCAN+rVV10 by our DFT code.", "cubic_cell_side_angstrom": 10.563, "positions_angstrom": {"Al": [[6.98, 5.62, 3.9], [5.25, 9.44, 3.91], [7.0, 1.81, 0.69], [9.22, 0.32, 1.76], [1.68, 7.32, 1.41], [2.98, 10.27, 2.1], [4.93, 8.06, 0.95], [1.26, 10.03, 10.47], [1.16, 7.59, 8.82], [0.1, 8.96, 3.17], [10.15, 1.19, 4.86], [4.05, 6.58, 8.33], [7.75, 8.2, 2.64], [8.7, 3.11, 3.32], [4.77, 1.71, 3.29], [4.37, 0.2, 9.9], [8.93, 6.51, 9.94], [5.38, 7.48, 5.95], [8.28, 3.88, 8.73], [7.54, 8.45, 8.0], [5.04, 3.95, 1.95], [7.19, 3.08, 5.83], [1.39, 0.41, 7.23], [6.22, 5.32, 6.96], [6.66, 1.24, 8.58], [7.05, 9.29, 10.43], [4.12, 4.32, 5.16], [0.81, 4.95, 8.57]], "Ca": [[7.27, 10.54, 5.6], [1.91, 6.63, 5.96], [0.35, 2.16, 9.82], [2.02, 3.14, 3.16]], "O": [[7.65, 0.1, 0.79], [5.45, 5.7, 2.92], [10.36, 6.47, 8.95], [6.08, 4.46, 0.63], [1.08, 3.14, 1.17], [6.29, 7.27, 7.57], [6.9, 1.71, 6.93], [7.36, 3.95, 4.08], [5.55, 0.57, 4.28], [9.19, 9.02, 2.17], [10.44, 0.03, 6.21], [0.7, 8.28, 7.26], [7.1, 10.06, 8.61], [3.45, 4.1, 1.29], [6.91, 8.88, 3.98], [4.47, 7.77, 4.29], [9.86, 4.45, 3.1], [3.63, 8.31, 7.95], [5.77, 2.27, 1.94], [9.95, 3.96, 8.97], [1.41, 8.27, 10.43], [8.56, 1.98, 4.83], [6.59, 6.31, 5.4], [5.23, 5.01, 8.51], [2.25, 6.28, 8.38], [5.23, 9.29, 10.3], [3.52, 7.13, 1.87], [5.18, 9.28, 6.08], [10.22, 0.24, 3.42], [1.55, 5.76, 0.67], [7.75, 4.28, 7.09], [10.55, 0.34, 0.64], [1.16, 2.12, 7.4], [1.98, 3.91, 9.46], [2.9, 0.07, 0.35], [7.76, 2.39, 9.55], [8.17, 8.07, 9.61], [4.23, 6.16, 6.49], [1.12, 10.49, 8.83], [0.59, 2.59, 4.93], [7.56, 5.45, 9.43], [3.12, 1.15, 3.0], [8.63, 8.76, 6.65], [4.94, 6.72, 10.15], [4.43, 3.41, 3.64], [2.65, 10.19, 6.3], [3.09, 5.58, 4.13], [5.62, 1.4, 10.05], [6.69, 8.01, 1.27], [0.82, 4.7, 6.75], [9.22, 5.93, 0.93], [0.35, 7.0, 2.65], [8.31, 6.56, 3.2], [0.04, 8.35, 4.82], [5.59, 3.93, 5.97], [4.53, 9.43, 2.28], [1.68, 9.07, 2.31], [4.32, 0.32, 8.15], [2.82, 3.4, 5.75], [8.52, 2.06, 1.92]], "Si": [[5.94, 5.41, 9.93], [4.07, 6.54, 3.29], [1.33, 3.24, 6.26], [2.05, 4.24, 0.48], [9.69, 5.9, 2.44], [3.94, 9.69, 7.14], [10.19, 8.92, 6.25]]}}, "density": {"method": "The volume that VASP's r²SCAN+rVV10 gave after the learned potential's quench.", "known_error": "It was 4% from the measured density (root mean square) in 45 oxide glasses and dense films.", "g_per_cm3": 2.92}, "thermal_conductivity": {"method": "Calculated by the harmonic theory of Allen and Feldman, in r²SCAN+rVV10 without spin, by our plane-wave PAW DFT code. That relaxed the cell's atoms again at its volume, to 0.003 eV/Å, and found its force constants by perturbation theory, at 500 eV and Γ. They were interpolated to 4×4×4 wavevectors, with the long-ranged forces of the Born charges. A mode's diffusivity sums its couplings to the others by the heat flux, and we gave that sum's delta function a Gaussian's standard deviation of 1.5 meV, which is four spacings of the lower half of the modes. The modes have Bose–Einstein statistics, and the structure is frozen at every temperature. Anharmonicity, the long free paths of sound waves, any electrons' heat and a film's interfaces are left out.", "known_error": "It usually reads low, and it failed its check on films. For about 55 bulk oxide glasses at room temperature, it gave a median 0.8 of the measured value, and 0.65 to 1.1 for eight in ten. About a quarter of those were measured as diffusivities, which we multiplied by our own heat capacities. For 19 oxide and nitride films the median was 0.8 too, but that range was 0.5 to 1.6, and it predicted the changes between one laboratory's films no better than assuming none. In–Zn and In–Ga–Zn oxides read 0.45 to 0.75, and no oxide of Hf or Zr could be checked. Other temperatures are nearly unchecked, and the cold values can be much lower still, as Si₃N₄'s was at 100 K.", "at_300_k_w_per_m_k": 1.21, "along_x_y_and_z_at_300_k_w_per_m_k": [1.08, 1.27, 1.28], "by_temperature_w_per_m_k": {"100 K": 0.508, "150 K": 0.771, "200 K": 0.966, "250 K": 1.11, "300 K": 1.21, "400 K": 1.34, "500 K": 1.42, "600 K": 1.47}}, "dielectric_response": {"method": "Perturbation theory in r²SCAN+rVV10 by our DFT code, on a shifted 2×2×2 mesh, with the ions' part from the harmonic modes at Γ. One soft mode can dominate that part in a cell.", "known_error": "These weren't themselves checked against measurements. In 356 oxide cells both constants were a median 2% above those of a method in VASP, whose static constant erred by about 25% against measured oxides. That one was 1.6 to 1.8 times too high for five of nine films with much La or Zr, and only 0.4 to 0.6 of the four highest measured constants, those of Nb₂O₅, SrTa₂O₆, LaLuO₃ and a bismuth borate.", "electronic_dielectric_constant": 2.67, "static_dielectric_constant": 8.65, "mean_born_charges_e": {"Al": 2.73, "Ca": 2.37, "O": -1.79, "Si": 3.05}}, "run_times": ["r²SCAN+rVV10 relaxation, perturbation theory with a field and Allen–Feldman sums in our DFT code (99 atoms): 364 s on 16 vCPUs (AMD EPYC)."]}